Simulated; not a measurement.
{"material": "amorphous SiO₂/largely crystalline HfO₂ with an oxide layer of 75% Be and 25% Ca", "family": "dipole layers between amorphous silica and largely crystalline hafnia", "design": {"dopant": "Be", "codopant": "Ca", "share": 25}, "added_cations_1e14_per_cm2": {"Be": 5.44, "Ca": 1.81}, "method": "Learned potentials made this structure. NEP89 quenched the two films, and PET-MAD relaxed them, and then, with every mass set to 25 u, melted the middle of the stack at 5000 K, held it at 3200 K for 4.5 ps, cooled it to 1400 K in 9 ps and then to 100 K, and relaxed it. r²SCAN at 500 eV (PAW, Γ point, dipole correction) then relaxed it for up to 12 steps, towards 0.12 eV/Å. Atoms tagged 0 stayed where the potentials put them, and those tagged 2 moved as one body. The undoped stacks' and crystalline oxides' values were calculated beforehand in the DFT code, with the same PAW files. A threshold shift is the vacuum step of a blank, which is the same stack with a layer of HfO₂, less this stack's.", "check_against_measurements": "This method missed its check: for six elements, differences between mean shifts were 0.32 V off, where 0.25 was allowed and predicting no change gives 0.44. That supports a large change's direction, and not its size. The other quantities are unchecked. No measured shift was compared for Be. No measured shift was compared for Ca.", "limits": "There is no silicon channel, gate metal or fixed charge, and the layer was put at the interface by hand. The potentials have no explicit long-range electrostatics. PET-MAD's energies favour large dipoles more than r²SCAN's do, so it probably exaggerates differences between layers. The slab's free faces can set its gap. The melt's height is fixed by an assumed volume for each oxide, which the added thickness mostly repeats.", "note": "This is one small glass. Its step scatters from glass to glass by 0.6 to 1.2 V, depending on the layer, so only the mean of many is a prediction. A state's shares are as the DFT code divides it among the atoms, and another division would give other shares.", "zero_of_the_shifts": "The blank only adds HfO₂ to HfO₂, which should shift nothing, yet its vacuum step lies 0.26 ± 0.05 V from that of the stack with no layer, for an unknown cause. So the zero of these shifts is unsure by about that much, and those from the blank were mostly more negative than the measured ones. This layer's mean shift is negative from the blank and positive from the stack with no layer, so the calculation doesn't show which way it moves a threshold.", "threshold_shift_of_all_cells_V": {"mean": -0.222, "standard_error": 0.069, "cells": 128, "mean_from_the_stack_with_no_layer": 0.042}, "r2SCAN": {"vacuum_step_hafnia_less_silica_eV": -0.495, "slab_gap_eV": 4.277, "highest_filled_state_shares": {"Si": 0.0, "O": 0.93, "Hf": 0.04, "Be": 0.0, "Ca": 0.02}, "lowest_empty_state_shares": {"Si": 0.31, "O": 0.65, "Hf": 0.02, "Be": 0.02, "Ca": 0.0}, "threshold_shift_V": -0.985, "largest_force_left_eV_per_angstrom": 0.059, "dopants": {"Be": {"effective_coordination_number": 2.94, "oxygen_bond_angstrom": 1.555, "share_of_its_oxygens_on_Si": 0.71, "share_of_its_oxygens_on_Hf": 0.41}, "Ca": {"effective_coordination_number": 5.54, "oxygen_bond_angstrom": 2.379, "share_of_its_oxygens_on_Si": 0.45, "share_of_its_oxygens_on_Hf": 0.45}}, "Si_O_Si_bridges": 39, "oxygens_on_one_Si": 17, "O_O_bonds": 0}, "structure_from_the_learned_potentials": {"cell_angstrom": [10.5, 10.5, 28.0], "elements": "Si O Si O O O O O O Si O O Si O O O Si O O O Si O O O Si O O O O O Si O Si Si Si Si Si Si O O O O O Si Si O O O Si O O Si O Si Si O O Si O Si O O O O Si O O O O O Si O O Hf O O O O O O O O Hf Hf O Hf O O Hf O O O O O O O O O Hf Hf Hf Hf Hf Hf Hf O Hf O O O O O Hf Hf Hf Hf O O O Hf O O O Hf O O O Hf O O O O O Hf Hf O O O O Hf O Hf O O Be Ca O Be O O O Be O Be O O Ca Be Be O", "tags": "0010100110000100011111110000010100001110001101101101011001100100011011102112212211121121212121122212121112211112112122112222112222121221121212211111111111111111", "positions_angstrom": [[4.132, 8.754, 5.96], [2.688, 8.373, 5.259], [7.669, 10.031, 12.599], [7.721, 10.191, 6.322], [8.319, 6.115, 12.397], [3.812, 10.216, 6.568], [1.936, 1.716, 6.079], [5.384, 1.356, 9.957], [3.649, 7.157, 14.636], [5.612, 3.394, 6.672], [0.353, 2.418, 8.169], [10.269, 0.332, 6.675], [8.254, 7.881, 8.496], [9.608, 3.096, 10.296], [8.756, 3.938, 7.931], [3.432, 5.638, 8.379], [9.342, 2.672, 8.762], [3.341, 10.397, 14.264], [0.692, 6.07, 12.702], [4.234, 2.076, 12.118], [3.68, 8.341, 11.403], [3.364, 3.198, 9.861], [6.337, 0.477, 12.278], [1.572, 3.664, 11.74], [0.407, 1.832, 6.63], [3.043, 1.366, 8.348], [9.001, 9.326, 8.479], [4.945, 4.82, 6.249], [0.233, 7.231, 5.58], [1.394, 6.468, 10.084], [9.237, 6.753, 6.019], [3.62, 7.776, 9.868], [8.638, 3.799, 6.304], [2.546, 6.866, 9.004], [3.883, 5.871, 6.824], [1.753, 7.31, 6.106], [0.959, 7.136, 11.534], [4.979, 0.745, 11.442], [4.772, 7.599, 12.379], [9.83, 2.774, 5.803], [2.514, 5.866, 5.928], [5.71, 3.415, 8.277], [0.684, 10.452, 13.545], [1.897, 0.61, 14.315], [7.04, 8.724, 6.103], [8.284, 4.562, 14.329], [7.47, 8.524, 12.104], [8.46, 1.379, 8.284], [2.816, 3.052, 12.558], [8.904, 0.242, 11.922], [4.424, 7.41, 6.849], [8.465, 7.413, 11.452], [5.634, 8.903, 5.298], [5.114, 7.221, 13.95], [0.349, 2.63, 11.298], [9.16, 6.843, 7.642], [8.917, 5.226, 5.591], [4.61, 2.528, 9.173], [7.944, 7.243, 9.925], [3.354, 1.25, 6.78], [6.888, 8.104, 7.624], [10.019, 7.898, 11.358], [7.098, 3.296, 6.007], [4.581, 2.198, 6.268], [8.854, 0.055, 7.434], [1.575, 0.923, 15.895], [6.023, 5.844, 14.14], [1.863, 7.658, 7.726], [10.131, 2.226, 12.674], [3.837, 4.145, 13.167], [2.833, 7.772, 15.888], [8.114, 7.74, 5.356], [9.098, 1.532, 22.687], [6.392, 1.765, 17.015], [8.174, 4.94, 19.106], [6.289, 1.529, 22.737], [9.099, 5.034, 22.685], [8.043, 8.502, 19.132], [1.359, 3.28, 20.926], [3.854, 8.53, 22.688], [5.339, 8.65, 18.57], [2.162, 8.155, 11.953], [1.422, 5.246, 17.32], [10.393, 10.279, 22.314], [6.534, 3.922, 12.334], [4.268, 3.728, 18.604], [3.849, 1.537, 22.683], [5.293, 5.396, 18.839], [7.726, 1.531, 21.214], [7.972, 3.29, 16.972], [3.89, 6.78, 20.728], [9.458, 8.952, 16.951], [9.105, 8.532, 22.688], [5.345, 3.821, 16.827], [0.058, 6.489, 18.0], [3.846, 5.034, 22.689], [6.288, 5.03, 22.738], [3.884, 3.287, 20.728], [6.923, 4.696, 15.87], [5.143, 6.781, 22.314], [7.708, 8.799, 15.622], [2.478, 5.032, 21.212], [9.041, 3.125, 18.638], [8.71, 6.735, 18.44], [4.19, 7.038, 18.729], [6.609, 3.281, 20.924], [10.396, 6.781, 22.31], [2.244, 2.166, 13.784], [7.367, 10.421, 16.936], [7.782, 1.513, 19.018], [10.173, 1.2, 18.245], [9.135, 3.28, 20.73], [9.897, 5.861, 14.154], [1.434, 1.912, 17.562], [7.726, 5.031, 21.214], [4.073, 10.172, 18.519], [9.138, 10.279, 20.73], [1.039, 5.031, 22.735], [0.58, 5.111, 15.514], [8.782, 10.252, 18.446], [1.039, 1.53, 22.741], [6.295, 8.532, 22.74], [6.612, 10.28, 20.922], [5.138, 3.281, 22.312], [4.652, 0.739, 16.508], [5.166, 1.84, 18.647], [6.614, 6.782, 20.927], [5.146, 10.279, 22.312], [1.362, 10.281, 20.926], [3.889, 10.278, 20.731], [9.297, 7.661, 14.838], [9.139, 6.782, 20.728], [0.346, 3.633, 18.0], [2.481, 8.532, 21.214], [2.475, 1.531, 21.215], [2.576, 1.234, 18.98], [7.609, 6.467, 16.715], [1.365, 6.783, 20.92], [2.662, 5.075, 19.102], [10.389, 3.28, 22.314], [1.233, 1.528, 10.514], [7.73, 8.531, 21.215], [1.045, 8.529, 22.737], [2.807, 8.631, 19.122], [7.176, 5.172, 13.046], [7.861, 2.41, 13.341], [2.759, 3.44, 17.076], [10.154, 0.646, 12.702], [5.962, 8.337, 14.788], [3.04, 6.585, 17.027], [6.388, 2.53, 15.066], [10.37, 8.264, 15.882], [3.54, 9.078, 16.56], [2.211, 2.103, 9.499], [7.904, 10.16, 14.208], [4.088, 9.929, 11.3], [4.039, 2.783, 15.238], [5.121, 3.608, 12.504], [4.024, 10.183, 15.595], [1.297, 7.985, 15.599]]}, "structure_after_r2SCAN": {"cell_angstrom": [10.5, 10.5, 28.0], "elements": "Si O Si O O O O O O Si O O Si O O O Si O O O Si O O O Si O O O O O Si O Si Si Si Si Si Si O O O O O Si Si O O O Si O O Si O Si Si O O Si O Si O O O O Si O O O O O Si O O Hf O O O O O O O O Hf Hf O Hf O O Hf O O O O O O O O O Hf Hf Hf Hf Hf Hf Hf O Hf O O O O O Hf Hf Hf Hf O O O Hf O O O Hf O O O Hf O O O O O Hf Hf O O O O Hf O Hf O O Be Ca O Be O O O Be O Be O O Ca Be Be O", "tags": "0010100110000100011111110000010100001110001101101101011001100100011011102112212211121121212121122212121112211112112122112222112222121221121212211111111111111111", "positions_angstrom": [[4.132, 8.754, 5.96], [2.688, 8.373, 5.259], [7.546, 10.081, 12.586], [7.721, 10.191, 6.322], [8.202, 6.162, 12.384], [3.812, 10.216, 6.568], [1.936, 1.716, 6.079], [5.32, 1.379, 9.965], [3.478, 7.189, 14.598], [5.612, 3.394, 6.672], [0.353, 2.418, 8.169], [10.269, 0.332, 6.675], [8.254, 7.881, 8.496], [9.589, 3.122, 10.282], [8.756, 3.938, 7.931], [3.432, 5.638, 8.379], [9.342, 2.672, 8.762], [3.184, 10.392, 14.235], [0.578, 6.108, 12.674], [4.119, 2.113, 12.092], [3.575, 8.39, 11.382], [3.319, 3.241, 9.803], [6.191, 0.494, 12.302], [1.528, 3.724, 11.716], [0.407, 1.832, 6.63], [3.043, 1.366, 8.348], [9.001, 9.326, 8.479], [4.945, 4.82, 6.249], [0.233, 7.231, 5.58], [1.369, 6.47, 10.064], [9.237, 6.753, 6.019], [3.593, 7.8, 9.856], [8.638, 3.799, 6.304], [2.546, 6.866, 9.004], [3.883, 5.871, 6.824], [1.753, 7.31, 6.106], [0.873, 7.149, 11.491], [4.861, 0.781, 11.438], [4.652, 7.645, 12.36], [9.83, 2.774, 5.803], [2.514, 5.866, 5.928], [5.71, 3.415, 8.277], [0.545, 10.472, 13.482], [1.75, 0.62, 14.274], [7.04, 8.724, 6.103], [8.124, 4.624, 14.325], [7.398, 8.585, 12.043], [8.46, 1.379, 8.284], [2.737, 3.074, 12.558], [8.749, 0.356, 11.918], [4.424, 7.41, 6.849], [8.377, 7.446, 11.426], [5.634, 8.903, 5.298], [4.952, 7.259, 13.931], [0.316, 2.673, 11.3], [9.16, 6.843, 7.642], [8.917, 5.226, 5.591], [4.572, 2.547, 9.154], [7.87, 7.238, 9.901], [3.354, 1.25, 6.78], [6.888, 8.104, 7.624], [9.933, 7.908, 11.289], [7.098, 3.296, 6.007], [4.581, 2.198, 6.268], [8.854, 0.055, 7.434], [1.393, 0.951, 15.842], [5.859, 5.885, 14.106], [1.863, 7.658, 7.726], [10.065, 2.286, 12.663], [3.742, 4.158, 13.21], [2.635, 7.787, 15.843], [8.114, 7.74, 5.356], [8.762, 1.585, 22.637], [6.156, 1.807, 17.035], [7.88, 4.978, 19.048], [5.953, 1.583, 22.687], [8.763, 5.088, 22.635], [7.748, 8.552, 19.078], [1.023, 3.334, 20.876], [3.518, 8.584, 22.638], [5.041, 8.708, 18.624], [2.05, 8.2, 11.895], [1.164, 5.29, 17.285], [10.057, 10.332, 22.264], [6.446, 3.956, 12.337], [3.977, 3.754, 18.582], [3.513, 1.59, 22.633], [4.978, 5.433, 18.834], [7.39, 1.585, 21.164], [7.773, 3.315, 16.91], [3.554, 6.833, 20.678], [9.261, 8.993, 16.949], [8.769, 8.586, 22.638], [5.148, 3.833, 16.85], [-0.232, 6.517, 17.918], [3.51, 5.088, 22.639], [5.952, 5.083, 22.689], [3.548, 3.341, 20.678], [6.711, 4.714, 15.846], [4.807, 6.834, 22.264], [7.526, 8.829, 15.609], [2.142, 5.085, 21.162], [8.791, 3.172, 18.597], [8.431, 6.778, 18.421], [3.898, 7.083, 18.702], [6.273, 3.335, 20.875], [10.06, 6.834, 22.26], [2.117, 2.174, 13.746], [7.149, 10.458, 16.889], [7.499, 1.571, 18.952], [9.899, 1.258, 18.18], [8.799, 3.333, 20.681], [9.748, 5.91, 14.111], [1.159, 1.96, 17.494], [7.39, 5.085, 21.164], [3.777, 10.209, 18.494], [8.802, 10.333, 20.68], [0.703, 5.085, 22.686], [0.401, 5.11, 15.45], [8.528, 10.293, 18.411], [0.703, 1.583, 22.691], [5.959, 8.586, 22.69], [6.276, 10.333, 20.872], [4.802, 3.335, 22.262], [4.463, 0.76, 16.472], [4.884, 1.867, 18.633], [6.278, 6.836, 20.878], [4.81, 10.333, 22.262], [1.026, 10.335, 20.876], [3.553, 10.331, 20.681], [9.118, 7.674, 14.84], [8.803, 6.836, 20.678], [0.091, 3.679, 17.948], [2.145, 8.586, 21.164], [2.139, 1.585, 21.165], [2.274, 1.302, 18.932], [7.345, 6.515, 16.683], [1.029, 6.836, 20.87], [2.355, 5.123, 19.057], [10.053, 3.333, 22.264], [1.213, 1.567, 10.53], [7.394, 8.585, 21.165], [0.709, 8.583, 22.687], [2.488, 8.675, 19.059], [7.064, 5.21, 13.062], [7.759, 2.452, 13.388], [2.518, 3.474, 17.041], [10.031, 0.706, 12.668], [5.784, 8.386, 14.762], [2.812, 6.595, 16.972], [6.173, 2.605, 15.03], [10.172, 8.276, 15.896], [3.351, 9.082, 16.527], [2.188, 2.122, 9.498], [7.781, 10.18, 14.192], [3.955, 9.98, 11.275], [3.838, 2.809, 15.26], [5.039, 3.664, 12.556], [3.857, 10.187, 15.571], [1.099, 8.017, 15.562]]}, "run_times": ["melt and quench of 2 cells with the learned potential PET-MAD, 64 runs (160 atoms): 3,147 to 11,234 s each on 4 vCPUs (AMD EPYC, Intel Xeon).", "r²SCAN relaxation, 128 runs (160 atoms): 100 to 1,109 s each on 16 vCPUs (AMD EPYC, Intel Xeon).", "HSE06 single point, 4 runs (160 atoms): 388 to 697 s each on 16 vCPUs (AMD EPYC, Intel Xeon)."]}